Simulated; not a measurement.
{"fragment": "cyclo[C(CH2CH3)CH2CH2CH2CH]", "formula": "C7H12", "face": "IrAl(110)", "about": "Part of a network of reactions for the thermal atomic layer deposition of IrAl on itself. The slab was cut from the crystal at rev-vdW-DF2's lattice (a = 3.006 Å), and is 6.5 Å thick, with its lowest 50% of atoms held and Al and Ir outermost. In rev-vdW-DF2 it had the lowest surface energy, by only 1 to 3%, of 8 endings of 5 low-index faces that aren't polar, each in its smallest cell, at chemical potentials midway between those of the film's equilibria with its two neighbouring solids. In rev-vdW-DF2's tests of this slab with Cl, CO and an adatom, a finer k-mesh than the energies' moved an energy of adsorption by up to 0.04 eV (2.2%), a wider cell (where the site was the same) by 0.02 eV (1.0%), and more held layers by 0.08 eV (4.1%), where the percentages are of those energies' mean size.", "method": "Plane-wave PAW DFT. rev-vdW-DF2 made the structures and vibrations, from starts that learned potentials proposed, and r²SCAN+rVV10, optB88-vdW and RPBE are single points on those structures. optB88-vdW is close kin to rev-vdW-DF2, so their agreement shows little, and RPBE has no dispersion, so it binds large fragments too weakly. A star marks what is adsorbed. Each fragment is alone in its cell on a clean face, where a film that grows is crowded and rough. Energies are electronic, with no zero-point energy unless they say so. The slab is Al32Ir32, with its lowest 32 atoms held, in a cell of 1.02 nm² by 25 Å, with a dipole correction. Its k-mesh is 2×2 shifted for structures and 3×3 for energies, which are extrapolated from a Gaussian smearing of 0.2 eV. Each energy had a search for lower electronic states. rev-vdW-DF2's also tested for a magnet, and the other methods have spin only where it found one. Free molecules and solids were relaxed in rev-vdW-DF2 too, in cells and meshes of their own, and each method has one cutoff for them and the slab. Atoms count as bonded within 1.22 times the sum of their covalent radii plus 0.1 Å, and hollows of different stacking aren't told apart. Wavenumbers are with the slab held still, so by the reduced mass the stretch of a bond to one of its atoms is too low, by up to about half where that atom is much the lighter.", "search": "The learned potential PET-MAD relaxed 112 starts, which were made by docking it at random sites. It then tried 96 changes to the lowest. Another learned potential relaxed 144 more starts. DFT relaxed 5 of the proposed structures.", "known_errors": ["Against 9 binding energies of H, O and small molecules on Ru, Rh and Ir, derived from measurements, the mean absolute error was 0.33 eV (29% of the mean size) in rev-vdW-DF2, 0.49 (43%) in r²SCAN+rVV10, 0.33 (29%) in optB88-vdW and 0.29 (25%) in RPBE. In rev-vdW-DF2, all of them were too strong. RPBE's error is mostly that of NH₃ and two alkanes, which it binds too weakly or not at all. In rev-vdW-DF2, 7 differences between them of over 0.2 eV (0.61 on average) were 25% off, and 100% had the right sign. So rev-vdW-DF2 missed our pass mark (0.2 eV and 25%, with differences under 50% off and 85% right in sign). Trends between faces are barely tested. No measured case had a halogen, a precursor or a large ligand, or was on Mo or a compound.", "A random 75 early fragments were searched again, about three times as hard and from another seed. In rev-vdW-DF2 that found a state over 0.1 eV lower (3% of a mean formation energy) in 6 of them, by at most 0.8 eV. The larger ones among them had had about 50 to 65 starts on PET-MAD, where later ones have 112."], "adsorption_energy_eV": {"reaction": "cyclo[C(CH2CH3)CH2CH2CH2CH](g) → cyclo[C(CH2CH3)CH2CH2CH2CH]*", "rev-vdW-DF2": -1.24, "r²SCAN+rVV10": -1.48, "optB88-vdW": -1.18, "RPBE": 0.2, "range": "1.68 eV, 164% of their mean size (0.30 eV without RPBE)", "signs": "differ, but only by RPBE's"}, "formation_energy_eV": {"reaction": "7 CH4(g) → cyclo[C(CH2CH3)CH2CH2CH2CH]* + 8 H2(g)", "rev-vdW-DF2": 4.64, "r²SCAN+rVV10": 5.18, "optB88-vdW": 4.7, "RPBE": 7.0, "range": "2.36 eV, 44% of their mean size (0.54 eV without RPBE)", "signs": "agree"}, "desorption": {"about": "Whole, by detailed balance with an ideal gas, assuming that every collision sticks with no barrier, on 15 sites a nm². It may react sooner. The adsorbate's atoms vibrate harmonically on a rigid slab, with imaginary modes and those under 50 cm⁻¹ raised to that, which understates the entropy of what is loosely bound.", "°C": [200, 300, 400], "rev-vdW-DF2_zero_point_change_on_adsorbing_eV": -0.01, "free_energy_of_adsorption_at_10_Pa_eV": {"rev-vdW-DF2": [0.15, 0.44, 0.72], "r²SCAN+rVV10": [-0.09, 0.2, 0.48], "optB88-vdW": [0.21, 0.5, 0.78]}, "log10_rate_constant_per_s": {"rev-vdW-DF2": [5.5, 7.7, 9.2], "r²SCAN+rVV10": [3.0, 5.6, 7.5], "optB88-vdW": [6.2, 8.2, 9.7], "range": [3.2, 2.6, 2.2]}, "unbound_at_this_structure_or_too_weakly_bound_for_a_rate_in": ["RPBE"]}, "in_rev-vdW-DF2": {"bonded": "C to 1 Ir (×2)", "bonds_to_the_slab_Å": {"C8–Ir(s)": [2.28], "C9–Ir(s)": [2.24]}, "own_bonds_Å": {"C1–C5": 1.53, "C5–C8": 1.52, "C8–C9": 1.44, "C9–C11": 1.53, "C11–C14": 1.53, "C8–C17": 1.53, "C14–C17": 1.53}, "bader_charge_e": -0.18, "bader_charges_e": {"C1": 0.03, "C5": 0.03, "C8": -0.09, "C9": -0.14, "C11": 0.03, "C14": 0.02, "C17": 0.03}, "work_function_eV": {"clean": 5.22, "with_it": 4.2}, "d_band_centre_of_the_bonded_atoms_when_clean_eV": -1.69, "largest_move_of_a_slab_atom_Å": 0.27, "wavenumbers_cm-1": "53 68 76 111 147 177 199 222 271 313 338 410 548 556 604 770 790 828 840 892 909 933 978 996 1016 1030 1058 1089 1105 1169 1184 1190 1240 1248 1265 1290 1297 1352 1363 1382 1415 1425 1439 1443 1453 2598 2839 2888 2893 2899 2911 2934 2941 2979 2995 3005 3013", "poses_and_their_eV_above_it_on_the_structures_mesh": [["C to 1 Ir (×2)", 0.0], ["C to 1 Ir (×2)", 0.07], ["C to 1 Ir (×2)", 0.08]], "structure_Å": "C1 0.00 0.00 4.21; H2 0.06 -0.89 4.84; H3 0.86 0.64 4.45; H4 -0.92 0.55 4.47; C5 0.03 -0.34 2.71; H6 0.94 -0.93 2.49; H7 0.13 0.61 2.15; C8 -1.22 -1.06 2.22; C9 -2.46 -0.33 2.09; H10 -2.43 0.75 2.27; C11 -3.57 -1.09 2.81; H12 -3.63 -0.67 3.83; H13 -4.58 -0.99 2.39; C14 -3.06 -2.54 2.87; H15 -3.48 -3.12 3.70; H16 -3.37 -3.08 1.93; C17 -1.54 -2.40 2.91; H18 -1.21 -2.31 3.96; H19 -0.99 -3.27 2.50; Ir(s) -1.78 -0.85 0.02"}, "run_times": ["a search for a fragment's poses with the learned potential PET-MAD (83 atoms): 481 s on 16 vCPUs (Intel Xeon).", "relaxations with a learned potential, and not DFT (83 atoms): 28 s on one shared H100.", "rev-vdW-DF2 relaxation of a slab, 6 runs (64 to 83 atoms): 18 to 332 s each on 16 vCPUs (AMD EPYC, Intel Xeon).", "rev-vdW-DF2 single point on a slab, with a search for lower electronic states, 3 runs (64 to 83 atoms): 13 to 197 s each on 16 vCPUs (AMD EPYC).", "r²SCAN+rVV10 single point on a slab, with a search for lower electronic states, 2 runs (64 to 83 atoms): 79 to 106 s each on 16 vCPUs (AMD EPYC).", "optB88-vdW single point on a slab, with a search for lower electronic states, 2 runs (64 to 83 atoms): 30 to 47 s each on 16 vCPUs (AMD EPYC).", "RPBE single point on a slab, with a search for lower electronic states, 2 runs (64 to 83 atoms): 19 to 30 s each on 16 vCPUs (AMD EPYC).", "rev-vdW-DF2 force constants of an adsorbate by finite differences in the DFT code, 4 runs (83 atoms): 359 to 534 s each on 16 vCPUs (AMD EPYC, Intel Xeon)."]}